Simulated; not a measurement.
{"formula": "Bi4Po3S3", "space_group": "R3m", "property": "effective masses", "method": {"name": "r²SCAN+rVV10 without spin–orbit coupling or phonons, as the bare bands' conductivity masses, averaged over each edge's carriers at 300 K", "program": "Our DFT code and BoltzTraP2 26.3.1", "known_error": "In our tests on two lead chalcogenides, of whose gaps spin–orbit coupling takes much, masses without it were about four times the measured ones or more."}, "notes": ["A carrier's mass is the harmonic mean over directions.", "The distance to the next band is the least at one k-point, among the states within 0.1 eV of the edge.", "A density-of-states mass gives the effective density of states at 300 K, and can lie under the conductivity mass where a band isn't parabolic.", "Coordinates of k are in the reciprocal axes of the conventional cell.", "The remaining notes are on the crystal's structure and ground state.", "Nearly all the compounds of Po from which the hull is built are copies of like elements' compounds, so a missing competing phase is likelier than usual.", "Without spin–orbit coupling, the gap in r²SCAN+rVV10 of a compound of Pb, Bi or Po can be far wider than the real one, as it is in PbTe and Bi₂Te₃.", "With spin–orbit coupling a gap in r²SCAN+rVV10 is usually too narrow, so it needn't be nearer the real one than the gap without."], "caution": "Some of these results are doubtful; see the notes after them.", "values": {"electron_mass_mₑ": 0.24, "electron_masses_by_direction_mₑ": {"in the ab plane": 0.21, "along c": 0.34}, "electron_density_of_states_mass_mₑ": 0.21, "effective_density_of_conduction_states_at_300_K_per_cm3": 2.4e+18, "conduction_bottom_at": "Γ", "distance_to_the_next_conduction_band_eV": 0.76, "hole_mass_mₑ": 0.52, "hole_masses_by_direction_mₑ": {"in the ab plane": 0.38, "along c": 2.6}, "hole_density_of_states_mass_mₑ": 1.6, "effective_density_of_valence_states_at_300_K_per_cm3": 5e+19, "valence_top_at": "near k = (0.06, 0.01, 0.83)", "distance_to_the_next_valence_band_eV": 0.15}, "structure": {"cell": {"a": 4.245, "c": 59.663}, "sites": [["Bi", "3a", 0, 0, 0], ["Bi", "3a", 0, 0, 0.1011], ["Bi", "3a", 0, 0, 0.493], ["Bi", "3a", 0, 0, 0.6085], ["Po", "3a", 0, 0, 0.1913], ["Po", "3a", 0, 0, 0.698], ["Po", "3a", 0, 0, 0.9099], ["S", "3a", 0, 0, 0.3033], ["S", "3a", 0, 0, 0.4123], ["S", "3a", 0, 0, 0.7965]], "relaxed_in": "r²SCAN+rVV10", "starting_structure": "a guess, made by putting other elements into another crystal's structure, with its cell estimated from like compounds, by learned potentials and a fit to DFT's volumes"}, "ground_state": {"method": "r²SCAN+rVV10", "program": "our DFT code", "energy_above_hull_meV_per_atom": 15, "magnetic_order": "none"}, "repeats": [{"of": "a calculation of effective masses", "report": ["Carrier masses, on the structure that our DFT code relaxed, by BoltzTraP2 on VASP's bands in r²SCAN+rVV10 without spin–orbit coupling, whose gap is 0.32 eV. They are averaged over the carriers in all of a band edge's valleys at 300 K, with one relaxation time. Below, k is in the reciprocal axes of the conventional cell.", "Electrons, whose edge lies at Γ: 0.21 mₑ in the ab plane and 0.34 along c, with a harmonic mean of 0.24. Their density-of-states mass, with all bands and valleys, is 0.21 mₑ. At the edge's own wavevector, the next band lies 0.96 eV higher. Among the states within 0.1 eV of the edge, that vertical distance falls to about 0.76 eV.", "Holes, whose edge lies at a point near k = (0.06, 0.01, 0.83): 0.38 mₑ in the ab plane and 2.59 along c, with a harmonic mean of 0.53. Their density-of-states mass, with all bands and valleys, is 1.59 mₑ. At the edge's own wavevector, the next band lies 0.28 eV lower. Among the states within 0.1 eV of the edge, that vertical distance falls to about 0.14 eV.", "Each run chooses its own uniform k-mesh, which here has 200 points, so part of any difference from another run may be the mesh's."], "run_times": {"this_calculation": ["BoltzTraP2, band interpolation and Boltzmann transport (10 atoms, 4 bands, 629 irreducible k-points): 16 s on 4 vCPUs (AMD EPYC)."]}}], "notes_on_the_results": {"notes": ["Spin–orbit coupling, which is left out, takes much of HSE06's gap, so the real masses may be far from these, and even several times lighter.", "With spin–orbit coupling HSE06 leaves little or no gap, so the real crystal may be a semimetal without these band edges.", "The remaining notes are on the crystal's structure and ground state.", "Spin–orbit coupling takes the ground state's density of states at the Fermi level from 0.00 to 0.05 per eV per atom."]}, "run_times": {"this_property": ["Our DFT code, r²SCAN+rVV10 single point with band energies, 2 runs (10 atoms, 100 k-points): 32 s (bands at 28 k-points) and 44 s (bands at 1 k-point) on 4 vCPUs.", "Our DFT code, r²SCAN+rVV10 single point with band energies, 5 runs (10 atoms, 100 k-points): from 48 s (bands at 141 k-points) to 79 s (bands at 243 k-points) on 16 vCPUs (Intel Xeon), summing to 5.8 min.", "BoltzTraP2, band interpolation and Boltzmann transport (10 atoms, 4 bands, 629 irreducible k-points): 14 s on 4 vCPUs (AMD EPYC).", "Together these used 99 vCPU-minutes."]}}